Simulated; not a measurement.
{"material": "amorphous Ge₂₉Sb₂₈S₄₃", "family": "infrared chalcogenide glasses", "design": {"base": "S", "second": "Ge", "second_percent": 29, "third": "Sb", "third_percent": 28, "fourth": null, "fourth_percent": 0}, "nominal_atomic_percent": {"Ge": 29.0, "S": 43.0, "Sb": 28.0}, "method": "One cell of this glass, which learned potentials quenched from the melt and DFT then relaxed. One cell's values scatter about the glass's. The melts were cooled under a load, which was chosen to bring six trial glasses near their measured densities. So fast a quench leaves more disorder than a real glass has, and the composition may really crystallise or unmix. VASP then calculated the cells in r²SCAN+rVV10 at one k-point, without spin. A cell counts as relaxed if no force is over 0.15 eV/Å. A learned potential proposes how the ions follow a strain or a field, and directions in which it slides are pinned. That can leave one cell's modulus a fifth too high. The moduli are Voigt's averages, an upper bound. Neighbours are counted within 0.4 Å of the sum of their covalent radii but not across four-membered rings, and their means are over the atoms. The mean bond length averages each kind of bond's median. The formation energy is from the elements' crystals and molecules, whose runs had their own cutoff and k-meshes, with no correction. The electrons' responses are plain r²SCAN's. The spectrum is of independent electrons on a finer mesh, with the empty bands raised by HSE06's shift. Tauc's line is fitted where α is 100,000 to 400,000 per cm. The index is at 1550 nm, from that spectrum alone. The index leaves out the defects' absorption, below the Tauc gap or under 0.25 eV in r²SCAN. A nearly gapless cell's index can be a fifth from the others'.", "check_against_measurements": {"summary": "Against measurements on chalcogenide films and glasses, this method's mean error, and its root-mean-square error in a change, were: density 3% low and 4% (32 cases, and 1 with no value); Young's modulus 14% low and 20% (32 cases); index 7% high and 11% (18 cases); dielectric constant κ 4% high and 24% (8 cases, and 2 with no value); Tauc gap 22% low and 29% (27 cases). Over amorphous materials of all sorts, they were 1% high and 2% for 50 bond lengths, and 1% high and 13% for 53 coordination numbers. Between like materials the Tauc gap did no better than predicting no change. There were too few cases to judge dielectric constant κ. No formation energy or thermal conductivity was compared.", "properties": {"density": {"bar": "met", "least_change_taken_as_resolved": "10%"}, "Young's modulus": {"bar": "missed, with an error in a change of 20%, against a bar of 13% and 44% for predicting no change", "least_change_taken_as_resolved": "22%"}, "refractive index": {"bar": "missed, with an error in a change of 11%, against a bar of 3.5% and 22% for predicting no change", "least_change_taken_as_resolved": "13%"}, "mean bond length": {"bar": "missed, with an error in a change of 2.7% among films, against a bar of 2% and 22% for predicting no change", "least_change_taken_as_resolved": "4%"}, "mean coordination number": {"bar": "missed, with an error in a change of 13% (15% among films), against a bar of 10% and 69% for predicting no change", "least_change_taken_as_resolved": "17%"}}, "failed": {"Tauc gap, between like materials": "an error in a change of 29%, against a bar of 9% and 24% for predicting no change"}}, "atoms_in_the_cell": {"Ge": 29, "S": 43, "Sb": 28}, "density_g_per_cm3": 4.309, "youngs_modulus_gpa": 28.853, "mean_coordination": 2.88, "mean_bond_length_angstrom": 2.501, "formation_energy_ev_per_atom": -0.127, "static_dielectric_constant": 20.442, "refractive_index": 3.572, "tauc_gap_ev": 0.895, "bulk_modulus_gpa": 21.212, "shear_modulus_gpa": 11.33, "electronic_dielectric_constant": 11.425, "hse06_gap_between_levels_at_gamma_ev": 1.226, "failures": [], "structure_from_the_learned_potential": {"cubic_cell_side_angstrom": 13.755, "positions_angstrom": {"Ge": [[4.644, 11.858, 9.326], [12.363, 8.88, 11.469], [10.595, 9.815, 3.808], [2.646, 1.286, 10.809], [4.17, 8.127, 4.7], [7.979, 4.42, 6.992], [3.373, 4.813, 3.831], [0.153, 2.383, 12.675], [11.168, 5.887, 6.67], [7.855, 0.711, 12.914], [12.154, 0.952, 0.113], [5.617, 3.615, 1.502], [0.38, 10.654, 3.377], [13.282, 7.899, 2.785], [10.892, 5.523, 10.517], [10.884, 7.876, 9.919], [11.396, 8.129, 7.606], [1.466, 3.123, 3.507], [5.753, 1.43, 9.263], [9.207, 2.694, 3.053], [6.864, 11.065, 0.09], [6.12, 10.677, 3.2], [12.328, 12.385, 2.228], [3.79, 11.288, 5.029], [8.45, 6.36, 1.604], [9.854, 9.984, 7.145], [11.684, 6.215, 0.131], [6.487, 0.255, 2.771], [10.909, 1.106, 10.533]], "S": [[2.436, 6.736, 4.564], [4.159, 5.291, 1.757], [10.01, 4.866, 0.702], [8.152, 6.584, 7.696], [8.216, 1.823, 5.06], [13.501, 0.202, 5.284], [5.549, 10.078, 12.349], [1.509, 0.348, 12.55], [3.954, 9.623, 3.015], [8.532, 12.136, 12.988], [1.941, 13.263, 2.327], [13.05, 1.791, 10.426], [5.456, 12.345, 1.466], [13.439, 5.959, 1.482], [1.533, 11.349, 5.254], [4.625, 0.089, 10.821], [4.905, 1.91, 2.96], [4.125, 6.832, 11.642], [9.652, 4.8, 5.437], [10.204, 1.61, 12.685], [8.276, 0.945, 1.617], [1.652, 2.967, 1.244], [3.382, 13.011, 7.609], [10.205, 11.416, 2.341], [12.385, 10.388, 4.979], [7.404, 4.334, 2.647], [12.568, 5.187, 12.003], [6.775, 12.67, 6.7], [7.338, 6.611, 13.216], [11.559, 4.529, 8.544], [8.816, 9.747, 5.168], [11.832, 0.963, 2.318], [8.019, 9.988, 8.443], [4.112, 9.42, 6.479], [13.088, 5.735, 5.499], [7.329, 9.468, 1.574], [10.947, 7.737, 3.143], [6.137, 7.128, 4.502], [13.093, 9.422, 0.956], [7.81, 0.754, 9.754], [12.38, 12.498, 13.678], [2.716, 10.69, 9.883], [5.739, 2.892, 13.271]], "Sb": [[11.16, 12.306, 7.43], [3.117, 1.029, 0.795], [12.577, 2.211, 6.322], [2.967, 3.856, 11.496], [5.656, 4.916, 5.397], [7.338, 6.59, 9.989], [0.061, 11.253, 8.094], [2.032, 0.672, 4.511], [12.635, 3.846, 3.926], [0.809, 4.576, 9.622], [3.983, 5.23, 7.753], [4.509, 7.692, 9.333], [8.139, 13.158, 4.739], [9.36, 2.635, 8.948], [13.031, 11.298, 10.839], [0.183, 8.573, 7.034], [5.308, 7.894, 13.617], [1.537, 7.393, 9.357], [0.969, 7.953, 12.111], [1.186, 0.524, 8.712], [8.658, 4.289, 11.244], [10.975, 8.81, 13.698], [10.385, 12.291, 10.203], [8.656, 9.088, 10.632], [5.166, 0.735, 6.722], [1.877, 10.727, 12.179], [1.471, 3.009, 7.236], [5.379, 3.967, 9.906]]}}, "structure_relaxed_by_dft": {"cubic_cell_side_angstrom": 13.85, "positions_angstrom": {"Ge": [[4.588, 12.008, 9.422], [12.498, 8.839, 11.568], [10.712, 9.873, 3.84], [2.581, 1.335, 10.959], [4.272, 8.19, 4.772], [8.195, 4.548, 6.979], [3.453, 4.846, 3.894], [0.085, 2.406, 12.766], [11.322, 5.931, 6.654], [7.886, 0.753, 13.037], [12.215, 0.928, 0.098], [5.685, 3.613, 1.547], [0.396, 10.778, 3.325], [13.372, 7.865, 2.785], [10.965, 5.516, 10.477], [11.031, 7.883, 9.935], [11.533, 8.175, 7.61], [1.533, 3.126, 3.572], [5.721, 1.503, 9.485], [9.269, 2.687, 3.076], [6.896, 11.121, 0.051], [6.243, 10.724, 3.183], [12.403, 12.445, 2.196], [3.873, 11.369, 4.992], [8.463, 6.402, 1.556], [9.961, 10.029, 7.191], [11.685, 6.206, 0.079], [6.522, 0.219, 2.781], [10.916, 1.061, 10.641]], "S": [[2.532, 6.809, 4.605], [4.226, 5.296, 1.798], [9.995, 4.863, 0.634], [8.268, 6.711, 7.69], [8.285, 1.854, 5.132], [13.606, 0.214, 5.379], [5.574, 10.125, 12.403], [1.463, 0.375, 12.708], [4.063, 9.679, 3.063], [8.54, 12.22, 13.044], [1.998, 13.369, 2.35], [13.04, 1.839, 10.568], [5.498, 12.392, 1.487], [13.453, 5.935, 1.426], [1.604, 11.53, 5.21], [4.551, 0.123, 10.97], [4.95, 1.899, 2.985], [4.131, 6.933, 11.702], [9.769, 5.04, 5.317], [10.257, 1.626, 12.794], [8.35, 0.885, 1.671], [1.667, 3.018, 1.308], [3.35, 13.182, 7.722], [10.271, 11.512, 2.414], [12.544, 10.426, 4.982], [7.457, 4.365, 2.702], [12.592, 5.215, 12.042], [6.715, 12.851, 6.796], [7.351, 6.622, 13.261], [11.534, 4.47, 8.48], [8.927, 9.8, 5.207], [11.978, 0.941, 2.316], [8.1, 9.989, 8.466], [4.161, 9.533, 6.523], [13.272, 5.77, 5.524], [7.385, 9.495, 1.496], [10.996, 7.798, 3.098], [6.244, 7.189, 4.624], [13.204, 9.438, 0.945], [7.766, 0.75, 9.986], [12.419, 12.567, 13.726], [2.657, 10.715, 9.908], [5.819, 2.888, 13.402]], "Sb": [[11.231, 12.363, 7.525], [3.125, 1.078, 0.829], [12.667, 2.231, 6.387], [2.873, 3.931, 11.628], [5.767, 4.947, 5.474], [7.423, 6.638, 9.982], [0.129, 11.374, 8.114], [2.059, 0.628, 4.569], [12.793, 3.875, 3.981], [0.789, 4.642, 9.702], [4.073, 5.261, 7.848], [4.538, 7.76, 9.376], [8.14, 13.291, 4.846], [9.334, 2.521, 8.955], [13.093, 11.281, 10.843], [0.231, 8.671, 7.043], [5.355, 7.946, 13.689], [1.542, 7.463, 9.387], [1.043, 7.972, 12.221], [1.117, 0.601, 8.823], [8.727, 4.314, 11.212], [11.054, 8.844, 13.803], [10.439, 12.288, 10.298], [8.8, 9.138, 10.658], [5.138, 0.861, 6.915], [1.863, 10.784, 12.204], [1.459, 3.08, 7.349], [5.344, 4.062, 10.153]]}}, "run_times": ["melt and quench on a learned NEP in LAMMPS, and an anneal on PET-MAD-S 1.6, 6 runs (100 atoms): 987 to 1,430 s each on 4 vCPUs (AMD EPYC).", "r²SCAN+rVV10 relaxation in VASP, 6 runs (100 atoms): 341 to 1,023 s each on 16 vCPUs (AMD EPYC, Intel Xeon).", "r²SCAN response to a field in VASP, with no result: 81 s on 16 vCPUs (Intel Xeon).", "r²SCAN+rVV10 elastic constants in VASP, 6 runs (100 atoms): 966 to 1,294 s each on 16 vCPUs (AMD EPYC, Intel Xeon).", "HSE06 levels in VASP, 4 runs (100 atoms): 162 to 192 s each on 16 vCPUs (AMD EPYC).", "r²SCAN optical spectrum in VASP, 4 runs (100 atoms): 422 to 1,132 s each on 16 vCPUs (AMD EPYC, Intel Xeon).", "r²SCAN response to a field in VASP, 3 runs (100 atoms): 2,100 to 3,566 s each on 16 vCPUs (AMD EPYC).", "r²SCAN+rVV10 force constants in VASP, 3 runs (100 atoms): 623 to 1,648 s each on 16 vCPUs (AMD EPYC)."]}